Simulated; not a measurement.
{"material": "amorphous Nb₀.₆Ti₀.₄O₂.₃ on 4H-SiC", "family": "amorphous insulators on GaN and silicon carbide", "design": {"channel": "4H-SiC", "host": "Nb", "guest": "Ti", "share": 0.4, "nitrogen": 0}, "what": "one periodic stack of amorphous Nb₀.₆Ti₀.₄O₂.₃ and 4H-SiC(0001), with two interfaces", "formula": "Nb18Ti12C120H24O81Si120", "method": "Quenched from the melt with the learned potential PET-MAD, and partly relaxed in r²SCAN with the channel's inner planes held. The barriers use this stack's line-up, HSE06 edges for the channel, and dielectric-dependent PBE0 edges for the vibrating glass. The channel is two mirrored halves, whose backs are capped with hydrogen and face each other across a gap.", "check_against_measurements": {"summary": "Barriers for holes were compared with 18 photoemission values from three groups, mostly of simple oxides on GaN. A change of insulator within one group's values was 0.63 eV off, against 1.03 eV for predicting no change, but among the metal oxides alone it was hardly better than predicting no change. Barriers for electrons failed the same check (1.6 eV off, no better than no change), and oxynitrides, the interface's own dipole and the other properties are unchecked.", "properties": {"barrier for holes": {"bar": "missed, with an error in a change of 0.63 eV, where 0.5 was allowed and predicting no change gives 1.03", "least_change_taken_as_resolved": "0.65 eV"}}, "failed": {"barrier for electrons": "an error in a change of 1.63 eV, against a bar of 0.50 and 1.60 for predicting no change"}}, "known_limit": "Against 12 measured cases on GaN and SiC, ten of this method's conduction edges were within about 0.8 eV, as often high as low. MgO's was about 3 eV too low, and that of an oxide of Al and Ti 1.5 eV too high. So a change in the barrier for electrons between insulators was no better than predicting none.", "caveats": ["By our own rule, a cell is partly crystallised if its cations' strongest Bragg peak is over half a perfect crystal's. Glassy ones have 0.15 to 0.4 of it, and some lie between.", "The hybrid's gaps of these glasses can miss those of real films by about 2 eV either way. Silica's is 9.9 eV against a measured 8.9 (Afanas'ev and Stesmans, 2000), and MgO's barriers on GaN are 2.3 eV for holes and 0.1 for electrons, against a measured 1.2 and 2.8 (Supardan and colleagues, 2019)."], "quench_ps": 14.1, "partly_crystallised": false, "strongest_bragg_peak_of_the_cations": 0.256, "barriers_ev": {"electrons": -0.257, "holes": 1.989}, "r2scan_gap_at_one_k_point_ev": 1.716, "largest_force_left_ev_angstrom": 0.09, "structure_from_learned_potential": {"lattice_angstrom": [[9.228, 5.328, 0.0], [-9.228, 5.328, 0.0], [0.0, 0.0, 48.033]], "sites_fractional": [["Si", 0.9993, 0.5028, 0.5714], ["Si", 0.1647, 0.8359, 0.569], ["Si", 0.9995, 0.0023, 0.5708], ["Si", 0.1668, 0.3352, 0.5706], ["Si", 0.3354, 0.6702, 0.5717], ["Si", 0.3337, 0.1687, 0.5694], ["Si", 0.4962, 0.4985, 0.5716], ["Si", 0.6713, 0.8338, 0.5707], ["Si", 0.5017, 0.0026, 0.5699], ["Si", 0.6682, 0.3329, 0.5708], ["Si", 0.832, 0.6675, 0.5715], ["Si", 0.8347, 0.1688, 0.5706], ["C", 0.1669, 0.6684, 0.5583], ["C", 0.3341, 0.0014, 0.5567], ["C", 0.1666, 0.1678, 0.5574], ["C", 0.3325, 0.5022, 0.5578], ["C", 0.5032, 0.8356, 0.5584], ["C", 0.5014, 0.3343, 0.5579], ["C", 0.6646, 0.6643, 0.5579], ["C", 0.8345, 0.0026, 0.5573], ["C", 0.6679, 0.1672, 0.5573], ["C", 0.8332, 0.5019, 0.5579], ["C", 0.9975, 0.8345, 0.5575], ["C", 0.0007, 0.3365, 0.5577], ["Si", 0.1665, 0.6664, 0.5185], ["Si", 0.3335, 0.0003, 0.5177], ["Si", 0.1664, 0.1667, 0.5181], ["Si", 0.3332, 0.5006, 0.5185], ["Si", 0.5007, 0.8336, 0.5185], ["Si", 0.5005, 0.3338, 0.5183], ["Si", 0.6661, 0.6658, 0.5185], ["Si", 0.8335, 0.0005, 0.5182], ["Si", 0.667, 0.1666, 0.5181], ["Si", 0.8332, 0.5005, 0.5185], ["Si", 0.9991, 0.8335, 0.5182], ["Si", 0.0001, 0.3341, 0.5184], ["C", 0.1667, 0.5, 0.5051], ["C", 0.3333, 0.8333, 0.5051], ["C", 0.1667, 1.0, 0.5051], ["C", 0.3333, 0.3333, 0.5051], ["C", 0.5, 0.6667, 0.5051], ["C", 0.5, 0.1667, 0.5051], ["C", 0.6667, 0.5, 0.5051], ["C", 0.8333, 0.8333, 0.5051], ["C", 0.6667, 1.0, 0.5051], ["C", 0.8333, 0.3333, 0.5051], ["C", 0.0, 0.6667, 0.5051], ["C", 0.0, 0.1667, 0.5051], ["Si", 0.1667, 0.5, 0.4657], ["Si", 0.3333, 0.8333, 0.4657], ["Si", 0.1667, 1.0, 0.4657], ["Si", 0.3333, 0.3333, 0.4657], ["Si", 0.5, 0.6667, 0.4657], ["Si", 0.5, 0.1667, 0.4657], ["Si", 0.6667, 0.5, 0.4657], ["Si", 0.8333, 0.8333, 0.4657], ["Si", 0.6667, 1.0, 0.4657], ["Si", 0.8333, 0.3333, 0.4657], ["Si", 0.0, 0.6667, 0.4657], ["Si", 0.0, 0.1667, 0.4657], ["C", 0.1667, 0.6667, 0.4526], ["C", 0.3333, 0.0, 0.4526], ["C", 0.1667, 0.1667, 0.4526], ["C", 0.3333, 0.5, 0.4526], ["C", 0.5, 0.8333, 0.4526], ["C", 0.5, 0.3333, 0.4526], ["C", 0.6667, 0.6667, 0.4526], ["C", 0.8333, 0.0, 0.4526], ["C", 0.6667, 0.1667, 0.4526], ["C", 0.8333, 0.5, 0.4526], ["C", 0.0, 0.8333, 0.4526], ["C", 0.0, 0.3333, 0.4526], ["Si", 0.1667, 0.6667, 0.4133], ["Si", 0.3333, 0.0, 0.4133], ["Si", 0.1667, 0.1667, 0.4133], ["Si", 0.3333, 0.5, 0.4133], ["Si", 0.5, 0.8333, 0.4133], ["Si", 0.5, 0.3333, 0.4133], ["Si", 0.6667, 0.6667, 0.4133], ["Si", 0.8333, 0.0, 0.4133], ["Si", 0.6667, 0.1667, 0.4133], ["Si", 0.8333, 0.5, 0.4133], ["Si", 0.0, 0.8333, 0.4133], ["Si", 0.0, 0.3333, 0.4133], ["C", 1.0, 0.5, 0.4003], ["C", 0.1667, 0.8333, 0.4003], ["C", 0.0, 0.0, 0.4003], ["C", 0.1667, 0.3333, 0.4003], ["C", 0.3333, 0.6667, 0.4003], ["C", 0.3333, 0.1667, 0.4003], ["C", 0.5, 0.5, 0.4003], ["C", 0.6667, 0.8333, 0.4003], ["C", 0.5, 1.0, 0.4003], ["C", 0.6667, 0.3333, 0.4003], ["C", 0.8333, 0.6667, 0.4003], ["C", 0.8333, 0.1667, 0.4003], ["Si", 1.0, 0.5, 0.3608], ["Si", 0.1667, 0.8333, 0.3608], ["Si", 0.0, 0.0, 0.3608], ["Si", 0.1667, 0.3333, 0.3608], ["Si", 0.3333, 0.6667, 0.3608], ["Si", 0.3333, 0.1667, 0.3608], ["Si", 0.5, 0.5, 0.3608], ["Si", 0.6667, 0.8333, 0.3608], ["Si", 0.5, 1.0, 0.3608], ["Si", 0.6667, 0.3333, 0.3608], ["Si", 0.8333, 0.6667, 0.3608], ["Si", 0.8333, 0.1667, 0.3608], ["C", 0.1667, 0.6667, 0.3477], ["C", 0.3333, 0.0, 0.3477], ["C", 0.1667, 0.1667, 0.3477], ["C", 0.3333, 0.5, 0.3477], ["C", 0.5, 0.8333, 0.3477], ["C", 0.5, 0.3333, 0.3477], ["C", 0.6667, 0.6667, 0.3477], ["C", 0.8333, 0.0, 0.3477], ["C", 0.6667, 0.1667, 0.3477], ["C", 0.8333, 0.5, 0.3477], ["C", 0.0, 0.8333, 0.3477], ["C", 0.0, 0.3333, 0.3477], ["H", 0.1667, 0.6667, 0.3254], ["H", 0.3333, 0.0, 0.3254], ["H", 0.1667, 0.1667, 0.3254], ["H", 0.3333, 0.5, 0.3254], ["H", 0.5, 0.8333, 0.3254], ["H", 0.5, 0.3333, 0.3254], ["H", 0.6667, 0.6667, 0.3254], ["H", 0.8333, 0.0, 0.3254], ["H", 0.6667, 0.1667, 0.3254], ["H", 0.8333, 0.5, 0.3254], ["H", 0.0, 0.8333, 0.3254], ["H", 0.0, 0.3333, 0.3254], ["Si", 0.998, 0.501, 0.0002], ["Si", 0.1683, 0.8318, 0.9994], ["Si", 0.0019, 0.0045, 0.9995], ["Si", 0.1631, 0.3326, 0.0009], ["Si", 0.3282, 0.6646, 0.0008], ["Si", 0.3297, 0.1686, 0.9981], ["Si", 0.4962, 0.5032, 0.9992], ["Si", 0.6664, 0.8345, 0.9999], ["Si", 0.5024, 0.0054, 0.9994], ["Si", 0.6684, 0.3347, 0.9989], ["Si", 0.8318, 0.6653, 0.9999], ["Si", 0.8315, 0.1688, 0.0003], ["C", 0.1646, 0.6661, 0.0138], ["C", 0.3334, 0.0029, 0.0117], ["C", 0.1671, 0.1683, 0.0138], ["C", 0.3304, 0.4997, 0.0135], ["C", 0.4983, 0.8347, 0.0123], ["C", 0.4991, 0.335, 0.011], ["C", 0.6657, 0.6676, 0.0127], ["C", 0.8325, 0.001, 0.0125], ["C", 0.666, 0.1688, 0.0136], ["C", 0.8317, 0.5001, 0.0135], ["C", 0.0003, 0.8344, 0.0118], ["C", 0.9979, 0.3343, 0.0132], ["Si", 0.1662, 0.6664, 0.0526], ["Si", 0.3334, 0.0009, 0.0517], ["Si", 0.1671, 0.1669, 0.0525], ["Si", 0.3328, 0.4997, 0.0525], ["Si", 0.4998, 0.8339, 0.0521], ["Si", 0.4997, 0.3335, 0.0514], ["Si", 0.6665, 0.6667, 0.0522], ["Si", 0.8332, 0.0001, 0.0521], ["Si", 0.6665, 0.1672, 0.0524], ["Si", 0.8328, 0.4997, 0.0524], ["Si", 0.0002, 0.8335, 0.0518], ["Si", 0.9995, 0.3335, 0.0524], ["C", 0.1667, 0.5, 0.0654], ["C", 0.3333, 0.8333, 0.0654], ["C", 0.1667, 1.0, 0.0654], ["C", 0.3333, 0.3333, 0.0654], ["C", 0.5, 0.6667, 0.0654], ["C", 0.5, 0.1667, 0.0654], ["C", 0.6667, 0.5, 0.0654], ["C", 0.8333, 0.8333, 0.0654], ["C", 0.6667, 1.0, 0.0654], ["C", 0.8333, 0.3333, 0.0654], ["C", 0.0, 0.6667, 0.0654], ["C", 0.0, 0.1667, 0.0654], ["Si", 0.1667, 0.5, 0.1048], ["Si", 0.3333, 0.8333, 0.1048], ["Si", 0.1667, 1.0, 0.1048], ["Si", 0.3333, 0.3333, 0.1048], ["Si", 0.5, 0.6667, 0.1048], ["Si", 0.5, 0.1667, 0.1048], ["Si", 0.6667, 0.5, 0.1048], ["Si", 0.8333, 0.8333, 0.1048], ["Si", 0.6667, 1.0, 0.1048], ["Si", 0.8333, 0.3333, 0.1048], ["Si", 0.0, 0.6667, 0.1048], ["Si", 0.0, 0.1667, 0.1048], ["C", 0.1667, 0.6667, 0.118], ["C", 0.3333, 0.0, 0.118], ["C", 0.1667, 0.1667, 0.118], ["C", 0.3333, 0.5, 0.118], ["C", 0.5, 0.8333, 0.118], ["C", 0.5, 0.3333, 0.118], ["C", 0.6667, 0.6667, 0.118], ["C", 0.8333, 0.0, 0.118], ["C", 0.6667, 0.1667, 0.118], ["C", 0.8333, 0.5, 0.118], ["C", 0.0, 0.8333, 0.118], ["C", 0.0, 0.3333, 0.118], ["Si", 0.1667, 0.6667, 0.1573], ["Si", 0.3333, 0.0, 0.1573], ["Si", 0.1667, 0.1667, 0.1573], ["Si", 0.3333, 0.5, 0.1573], ["Si", 0.5, 0.8333, 0.1573], ["Si", 0.5, 0.3333, 0.1573], ["Si", 0.6667, 0.6667, 0.1573], ["Si", 0.8333, 0.0, 0.1573], ["Si", 0.6667, 0.1667, 0.1573], ["Si", 0.8333, 0.5, 0.1573], ["Si", 0.0, 0.8333, 0.1573], ["Si", 0.0, 0.3333, 0.1573], ["C", 1.0, 0.5, 0.1703], ["C", 0.1667, 0.8333, 0.1703], ["C", 0.0, 0.0, 0.1703], ["C", 0.1667, 0.3333, 0.1703], ["C", 0.3333, 0.6667, 0.1703], ["C", 0.3333, 0.1667, 0.1703], ["C", 0.5, 0.5, 0.1703], ["C", 0.6667, 0.8333, 0.1703], ["C", 0.5, 1.0, 0.1703], ["C", 0.6667, 0.3333, 0.1703], ["C", 0.8333, 0.6667, 0.1703], ["C", 0.8333, 0.1667, 0.1703], ["Si", 1.0, 0.5, 0.2097], ["Si", 0.1667, 0.8333, 0.2097], ["Si", 0.0, 0.0, 0.2097], ["Si", 0.1667, 0.3333, 0.2097], ["Si", 0.3333, 0.6667, 0.2097], ["Si", 0.3333, 0.1667, 0.2097], ["Si", 0.5, 0.5, 0.2097], ["Si", 0.6667, 0.8333, 0.2097], ["Si", 0.5, 1.0, 0.2097], ["Si", 0.6667, 0.3333, 0.2097], ["Si", 0.8333, 0.6667, 0.2097], ["Si", 0.8333, 0.1667, 0.2097], ["C", 0.1667, 0.6667, 0.2228], ["C", 0.3333, 0.0, 0.2228], ["C", 0.1667, 0.1667, 0.2228], ["C", 0.3333, 0.5, 0.2228], ["C", 0.5, 0.8333, 0.2228], ["C", 0.5, 0.3333, 0.2228], ["C", 0.6667, 0.6667, 0.2228], ["C", 0.8333, 0.0, 0.2228], ["C", 0.6667, 0.1667, 0.2228], ["C", 0.8333, 0.5, 0.2228], ["C", 0.0, 0.8333, 0.2228], ["C", 0.0, 0.3333, 0.2228], ["H", 0.1667, 0.6667, 0.2451], ["H", 0.3333, 0.0, 0.2451], ["H", 0.1667, 0.1667, 0.2451], ["H", 0.3333, 0.5, 0.2451], ["H", 0.5, 0.8333, 0.2451], ["H", 0.5, 0.3333, 0.2451], ["H", 0.6667, 0.6667, 0.2451], ["H", 0.8333, 0.0, 0.2451], ["H", 0.6667, 0.1667, 0.2451], ["H", 0.8333, 0.5, 0.2451], ["H", 0.0, 0.8333, 0.2451], ["H", 0.0, 0.3333, 0.2451], ["O", 0.6825, 0.0883, 0.6819], ["O", 0.6854, 0.335, 0.9648], ["Nb", 0.1452, 0.8398, 0.6747], ["O", 0.035, 0.0685, 0.738], ["Nb", 0.8192, 0.8133, 0.6319], ["O", 0.5895, 0.8925, 0.8079], ["Ti", 0.8405, 0.9317, 0.7429], ["O", 0.4318, 0.7941, 0.9248], ["O", 0.8161, 0.8397, 0.8931], ["Nb", 0.2288, 0.7324, 0.9347], ["Nb", 0.6078, 0.8845, 0.8459], ["Ti", 0.3816, 0.7198, 0.643], ["O", 0.7332, 0.0411, 0.9174], ["O", 0.7815, 0.3901, 0.6608], ["O", 0.1783, 0.8425, 0.8593], ["O", 0.9691, 0.3024, 0.6495], ["O", 0.0049, 0.6165, 0.749], ["Nb", 0.7068, 0.2294, 0.7081], ["O", 0.537, 0.0964, 0.7905], ["O", 0.2397, 0.3337, 0.9138], ["O", 0.54, 0.1475, 0.9076], ["O", 0.6021, 0.7114, 0.8553], ["O", 0.6889, 0.7338, 0.659], ["O", 0.5564, 0.6314, 0.9107], ["Ti", 0.4321, 0.6797, 0.7219], ["O", 0.5986, 0.3256, 0.7079], ["O", 0.3427, 0.6827, 0.6053], ["O", 0.4901, 0.5459, 0.7168], ["O", 0.1653, 0.3235, 0.6046], ["O", 0.675, 0.411, 0.7776], ["O", 0.2701, 0.8965, 0.9123], ["O", 0.1685, 0.8562, 0.6032], ["O", 0.7427, 0.8882, 0.711], ["O", 0.2931, 0.2324, 0.708], ["Nb", 0.6572, 0.3326, 0.8897], ["O", 0.6332, 0.1173, 0.7385], ["O", 0.8538, 0.6397, 0.863], ["Nb", 0.2149, 0.0857, 0.7345], ["O", 0.4755, 0.4816, 0.6052], ["O", 0.8603, 0.001, 0.6514], ["O", 0.5237, 0.0272, 0.9652], ["O", 0.0763, 0.5283, 0.8618], ["O", 0.1492, 0.917, 0.7664], ["O", 0.1806, 0.2188, 0.6503], ["Nb", 0.9935, 0.7433, 0.7737], ["O", 0.4918, 0.0131, 0.6045], ["O", 0.8452, 0.1809, 0.6048], ["Ti", 0.4718, 0.3865, 0.6985], ["O", 0.4652, 0.7717, 0.6888], ["O", 0.322, 0.6572, 0.9665], ["O", 0.697, 0.83, 0.604], ["O", 0.4715, 0.3905, 0.6613], ["O", 0.3124, 0.1723, 0.9635], ["O", 0.193, 0.935, 0.7102], ["O", 0.802, 0.3382, 0.9194], ["O", 0.5539, 0.4286, 0.8722], ["O", 0.4858, 0.5237, 0.9657], ["Nb", 0.0121, 0.1718, 0.633], ["O", 0.0236, 0.6584, 0.9208], ["O", 0.1858, 0.8194, 0.966], ["Ti", 0.5951, 0.9763, 0.7719], ["O", 0.3415, 0.1399, 0.8689], ["O", 0.3257, 0.5307, 0.6514], ["Nb", 0.0253, 0.6627, 0.8502], ["O", 0.9806, 0.2469, 0.8872], ["Ti", 0.8723, 0.0388, 0.8955], ["Nb", 0.5144, 0.259, 0.7875], ["O", 0.8475, 0.7802, 0.7622], ["Nb", 0.1526, 0.4129, 0.8867], ["Ti", 0.3851, 0.3152, 0.8545], ["O", 0.7275, 0.3047, 0.8597], ["O", 0.3327, 0.1606, 0.6042], ["Nb", 0.676, 0.1497, 0.9395], ["O", 0.4327, 0.3042, 0.8188], ["O", 0.0663, 0.6518, 0.6903], ["Nb", 0.3278, 0.9998, 0.623], ["O", 0.9066, 0.3552, 0.7154], ["O", 0.2337, 0.5701, 0.7251], ["O", 0.9959, 0.5101, 0.9663], ["O", 0.993, 0.0066, 0.6051], ["O", 0.0353, 0.0675, 0.914], ["O", 0.367, 0.2012, 0.7593], ["O", 0.7879, 0.0173, 0.8584], ["Ti", 0.6619, 0.9043, 0.6753], ["O", 0.5574, 0.876, 0.6428], ["O", 0.8356, 0.6803, 0.6056], ["Ti", 0.0549, 0.5404, 0.7197], ["Ti", 0.6998, 0.6612, 0.8831], ["O", 0.4702, 0.923, 0.8631], ["Nb", 0.1652, 0.1877, 0.9421], ["Ti", 0.3483, 0.3936, 0.6353], ["O", 0.2683, 0.3965, 0.8581], ["Ti", 0.3463, 0.9761, 0.8795], ["O", 0.4905, 0.813, 0.7511], ["O", 0.305, 0.038, 0.659], ["O", 0.9863, 0.5027, 0.6057], ["O", 0.6822, 0.325, 0.6045], ["O", 0.6567, 0.8247, 0.9653], ["O", 0.8285, 0.6489, 0.9659], ["Nb", 0.8605, 0.5309, 0.9398], ["O", 0.996, 0.834, 0.656], ["O", 0.0056, 0.6815, 0.8104], ["O", 0.1941, 0.5587, 0.9137], ["O", 0.8193, 0.1708, 0.9663], ["Nb", 0.5057, 0.6859, 0.9424], ["O", 0.2578, 0.7941, 0.6485], ["O", 0.153, 0.3217, 0.9667], ["Nb", 0.8404, 0.3544, 0.6295], ["O", 0.0161, 0.0272, 0.9662], ["O", 0.7813, 0.0197, 0.7664], ["O", 0.7345, 0.5287, 0.9106]]}, "structure_after_r2scan": {"lattice_angstrom": [[9.228, 5.328, 0.0], [-9.228, 5.328, 0.0], [0.0, 0.0, 48.033]], "sites_fractional": [["Si", 0.9991, 0.5009, 0.5715], ["Si", 0.1649, 0.8341, 0.5691], ["Si", 0.9996, 0.0004, 0.5706], ["Si", 0.167, 0.333, 0.5707], ["Si", 0.3352, 0.6677, 0.5712], ["Si", 0.3342, 0.1678, 0.5694], ["Si", 0.4969, 0.4971, 0.5713], ["Si", 0.6713, 0.8322, 0.5706], ["Si", 0.5017, 0.0007, 0.57], ["Si", 0.6686, 0.3318, 0.5707], ["Si", 0.8324, 0.6654, 0.5707], ["Si", 0.8344, 0.1669, 0.5707], ["C", 0.1668, 0.6669, 0.5584], ["C", 0.3341, 0.0002, 0.5569], ["C", 0.1669, 0.1663, 0.5574], ["C", 0.3325, 0.5002, 0.5578], ["C", 0.5031, 0.834, 0.5584], ["C", 0.5018, 0.3331, 0.5579], ["C", 0.6649, 0.6632, 0.5577], ["C", 0.8344, 0.0012, 0.5574], ["C", 0.6677, 0.1656, 0.5574], ["C", 0.8335, 0.5002, 0.5577], ["C", 0.9983, 0.8333, 0.5574], ["C", 0.0008, 0.3347, 0.558], ["Si", 0.1663, 0.666, 0.5185], ["Si", 0.3336, 0.0002, 0.5178], ["Si", 0.1664, 0.1664, 0.5181], ["Si", 0.333, 0.5001, 0.5184], ["Si", 0.5009, 0.8335, 0.5185], ["Si", 0.5006, 0.3335, 0.5183], ["Si", 0.666, 0.6656, 0.5184], ["Si", 0.8334, 0.0004, 0.5182], ["Si", 0.6669, 0.1663, 0.5181], ["Si", 0.8332, 0.5, 0.5184], ["Si", 0.9993, 0.8333, 0.5181], ["Si", 0.0002, 0.3338, 0.5185], ["C", 0.1667, 0.5, 0.5051], ["C", 0.3333, 0.8333, 0.5051], ["C", 0.1667, 1.0, 0.5051], ["C", 0.3333, 0.3333, 0.5051], ["C", 0.5, 0.6667, 0.5051], ["C", 0.5, 0.1667, 0.5051], ["C", 0.6667, 0.5, 0.5051], ["C", 0.8333, 0.8333, 0.5051], ["C", 0.6667, 1.0, 0.5051], ["C", 0.8333, 0.3333, 0.5051], ["C", 0.0, 0.6667, 0.5051], ["C", 0.0, 0.1667, 0.5051], ["Si", 0.1667, 0.5, 0.4657], ["Si", 0.3333, 0.8333, 0.4657], ["Si", 0.1667, 1.0, 0.4657], ["Si", 0.3333, 0.3333, 0.4657], ["Si", 0.5, 0.6667, 0.4657], ["Si", 0.5, 0.1667, 0.4657], ["Si", 0.6667, 0.5, 0.4657], ["Si", 0.8333, 0.8333, 0.4657], ["Si", 0.6667, 1.0, 0.4657], ["Si", 0.8333, 0.3333, 0.4657], ["Si", 0.0, 0.6667, 0.4657], ["Si", 0.0, 0.1667, 0.4657], ["C", 0.1667, 0.6667, 0.4526], ["C", 0.3333, 0.0, 0.4526], ["C", 0.1667, 0.1667, 0.4526], ["C", 0.3333, 0.5, 0.4526], ["C", 0.5, 0.8333, 0.4526], ["C", 0.5, 0.3333, 0.4526], ["C", 0.6667, 0.6667, 0.4526], ["C", 0.8333, 0.0, 0.4526], ["C", 0.6667, 0.1667, 0.4526], ["C", 0.8333, 0.5, 0.4526], ["C", 0.0, 0.8333, 0.4526], ["C", 0.0, 0.3333, 0.4526], ["Si", 0.1667, 0.6667, 0.4133], ["Si", 0.3333, 0.0, 0.4133], ["Si", 0.1667, 0.1667, 0.4133], ["Si", 0.3333, 0.5, 0.4133], ["Si", 0.5, 0.8333, 0.4133], ["Si", 0.5, 0.3333, 0.4133], ["Si", 0.6667, 0.6667, 0.4133], ["Si", 0.8333, 0.0, 0.4133], ["Si", 0.6667, 0.1667, 0.4133], ["Si", 0.8333, 0.5, 0.4133], ["Si", 0.0, 0.8333, 0.4133], ["Si", 0.0, 0.3333, 0.4133], ["C", 1.0, 0.5, 0.4003], ["C", 0.1667, 0.8333, 0.4003], ["C", 0.0, 0.0, 0.4003], ["C", 0.1667, 0.3333, 0.4003], ["C", 0.3333, 0.6667, 0.4003], ["C", 0.3333, 0.1667, 0.4003], ["C", 0.5, 0.5, 0.4003], ["C", 0.6667, 0.8333, 0.4003], ["C", 0.5, 1.0, 0.4003], ["C", 0.6667, 0.3333, 0.4003], ["C", 0.8333, 0.6667, 0.4003], ["C", 0.8333, 0.1667, 0.4003], ["Si", 1.0, 0.5, 0.3608], ["Si", 0.1667, 0.8333, 0.3608], ["Si", 0.0, 0.0, 0.3608], ["Si", 0.1667, 0.3333, 0.3608], ["Si", 0.3333, 0.6667, 0.3608], ["Si", 0.3333, 0.1667, 0.3608], ["Si", 0.5, 0.5, 0.3608], ["Si", 0.6667, 0.8333, 0.3608], ["Si", 0.5, 1.0, 0.3608], ["Si", 0.6667, 0.3333, 0.3608], ["Si", 0.8333, 0.6667, 0.3608], ["Si", 0.8333, 0.1667, 0.3608], ["C", 0.1667, 0.6667, 0.3477], ["C", 0.3333, 0.0, 0.3477], ["C", 0.1667, 0.1667, 0.3477], ["C", 0.3333, 0.5, 0.3477], ["C", 0.5, 0.8333, 0.3477], ["C", 0.5, 0.3333, 0.3477], ["C", 0.6667, 0.6667, 0.3477], ["C", 0.8333, 0.0, 0.3477], ["C", 0.6667, 0.1667, 0.3477], ["C", 0.8333, 0.5, 0.3477], ["C", 0.0, 0.8333, 0.3477], ["C", 0.0, 0.3333, 0.3477], ["H", 0.1667, 0.6667, 0.3254], ["H", 0.3333, 0.0, 0.3254], ["H", 0.1667, 0.1667, 0.3254], ["H", 0.3333, 0.5, 0.3254], ["H", 0.5, 0.8333, 0.3254], ["H", 0.5, 0.3333, 0.3254], ["H", 0.6667, 0.6667, 0.3254], ["H", 0.8333, 0.0, 0.3254], ["H", 0.6667, 0.1667, 0.3254], ["H", 0.8333, 0.5, 0.3254], ["H", 0.0, 0.8333, 0.3254], ["H", 0.0, 0.3333, 0.3254], ["Si", 0.9987, 0.5001, 0.0001], ["Si", 0.1683, 0.8303, 0.9996], ["Si", 0.0018, 0.0029, 0.9996], ["Si", 0.1636, 0.3317, 0.0011], ["Si", 0.3287, 0.6633, 0.0012], ["Si", 0.3304, 0.1672, 0.9986], ["Si", 0.4965, 0.5018, 0.9994], ["Si", 0.6657, 0.8326, 0.0001], ["Si", 0.5028, 0.0034, 0.9997], ["Si", 0.6688, 0.3328, 0.9993], ["Si", 0.8309, 0.6627, 0.9997], ["Si", 0.8326, 0.1673, 0.0008], ["C", 0.1648, 0.665, 0.0138], ["C", 0.3336, 0.0014, 0.0117], ["C", 0.1671, 0.167, 0.0138], ["C", 0.3307, 0.4984, 0.0136], ["C", 0.4984, 0.8332, 0.0126], ["C", 0.4997, 0.334, 0.011], ["C", 0.666, 0.6662, 0.0127], ["C", 0.8327, 0.9992, 0.0125], ["C", 0.6665, 0.1672, 0.0137], ["C", 0.8323, 0.4989, 0.0134], ["C", 0.9999, 0.8326, 0.0114], ["C", 0.9987, 0.3337, 0.0132], ["Si", 0.166, 0.6661, 0.0527], ["Si", 0.3334, 0.0005, 0.0518], ["Si", 0.1671, 0.1666, 0.0525], ["Si", 0.3327, 0.4994, 0.0526], ["Si", 0.4998, 0.8336, 0.0522], ["Si", 0.4998, 0.3334, 0.0515], ["Si", 0.6666, 0.6664, 0.0522], ["Si", 0.8331, 0.9996, 0.0522], ["Si", 0.6666, 0.1669, 0.0525], ["Si", 0.8331, 0.4996, 0.0524], ["Si", 1.0, 0.8331, 0.0517], ["Si", 0.9996, 0.3336, 0.0525], ["C", 0.1667, 0.5, 0.0654], ["C", 0.3333, 0.8333, 0.0654], ["C", 0.1667, 1.0, 0.0654], ["C", 0.3333, 0.3333, 0.0654], ["C", 0.5, 0.6667, 0.0654], ["C", 0.5, 0.1667, 0.0654], ["C", 0.6667, 0.5, 0.0654], ["C", 0.8333, 0.8333, 0.0654], ["C", 0.6667, 1.0, 0.0654], ["C", 0.8333, 0.3333, 0.0654], ["C", 0.0, 0.6667, 0.0654], ["C", 0.0, 0.1667, 0.0654], ["Si", 0.1667, 0.5, 0.1048], ["Si", 0.3333, 0.8333, 0.1048], ["Si", 0.1667, 1.0, 0.1048], ["Si", 0.3333, 0.3333, 0.1048], ["Si", 0.5, 0.6667, 0.1048], ["Si", 0.5, 0.1667, 0.1048], ["Si", 0.6667, 0.5, 0.1048], ["Si", 0.8333, 0.8333, 0.1048], ["Si", 0.6667, 1.0, 0.1048], ["Si", 0.8333, 0.3333, 0.1048], ["Si", 0.0, 0.6667, 0.1048], ["Si", 0.0, 0.1667, 0.1048], ["C", 0.1667, 0.6667, 0.118], ["C", 0.3333, 0.0, 0.118], ["C", 0.1667, 0.1667, 0.118], ["C", 0.3333, 0.5, 0.118], ["C", 0.5, 0.8333, 0.118], ["C", 0.5, 0.3333, 0.118], ["C", 0.6667, 0.6667, 0.118], ["C", 0.8333, 0.0, 0.118], ["C", 0.6667, 0.1667, 0.118], ["C", 0.8333, 0.5, 0.118], ["C", 0.0, 0.8333, 0.118], ["C", 0.0, 0.3333, 0.118], ["Si", 0.1667, 0.6667, 0.1573], ["Si", 0.3333, 0.0, 0.1573], ["Si", 0.1667, 0.1667, 0.1573], ["Si", 0.3333, 0.5, 0.1573], ["Si", 0.5, 0.8333, 0.1573], ["Si", 0.5, 0.3333, 0.1573], ["Si", 0.6667, 0.6667, 0.1573], ["Si", 0.8333, 0.0, 0.1573], ["Si", 0.6667, 0.1667, 0.1573], ["Si", 0.8333, 0.5, 0.1573], ["Si", 0.0, 0.8333, 0.1573], ["Si", 0.0, 0.3333, 0.1573], ["C", 1.0, 0.5, 0.1703], ["C", 0.1667, 0.8333, 0.1703], ["C", 0.0, 0.0, 0.1703], ["C", 0.1667, 0.3333, 0.1703], ["C", 0.3333, 0.6667, 0.1703], ["C", 0.3333, 0.1667, 0.1703], ["C", 0.5, 0.5, 0.1703], ["C", 0.6667, 0.8333, 0.1703], ["C", 0.5, 1.0, 0.1703], ["C", 0.6667, 0.3333, 0.1703], ["C", 0.8333, 0.6667, 0.1703], ["C", 0.8333, 0.1667, 0.1703], ["Si", 1.0, 0.5, 0.2097], ["Si", 0.1667, 0.8333, 0.2097], ["Si", 0.0, 0.0, 0.2097], ["Si", 0.1667, 0.3333, 0.2097], ["Si", 0.3333, 0.6667, 0.2097], ["Si", 0.3333, 0.1667, 0.2097], ["Si", 0.5, 0.5, 0.2097], ["Si", 0.6667, 0.8333, 0.2097], ["Si", 0.5, 1.0, 0.2097], ["Si", 0.6667, 0.3333, 0.2097], ["Si", 0.8333, 0.6667, 0.2097], ["Si", 0.8333, 0.1667, 0.2097], ["C", 0.1667, 0.6667, 0.2228], ["C", 0.3333, 0.0, 0.2228], ["C", 0.1667, 0.1667, 0.2228], ["C", 0.3333, 0.5, 0.2228], ["C", 0.5, 0.8333, 0.2228], ["C", 0.5, 0.3333, 0.2228], ["C", 0.6667, 0.6667, 0.2228], ["C", 0.8333, 0.0, 0.2228], ["C", 0.6667, 0.1667, 0.2228], ["C", 0.8333, 0.5, 0.2228], ["C", 0.0, 0.8333, 0.2228], ["C", 0.0, 0.3333, 0.2228], ["H", 0.1667, 0.6667, 0.2451], ["H", 0.3333, 0.0, 0.2451], ["H", 0.1667, 0.1667, 0.2451], ["H", 0.3333, 0.5, 0.2451], ["H", 0.5, 0.8333, 0.2451], ["H", 0.5, 0.3333, 0.2451], ["H", 0.6667, 0.6667, 0.2451], ["H", 0.8333, 0.0, 0.2451], ["H", 0.6667, 0.1667, 0.2451], ["H", 0.8333, 0.5, 0.2451], ["H", 0.0, 0.8333, 0.2451], ["H", 0.0, 0.3333, 0.2451], ["O", 0.689, 0.0721, 0.6824], ["O", 0.6866, 0.3306, 0.9651], ["Nb", 0.1434, 0.8229, 0.6741], ["O", 0.0269, 0.0467, 0.7359], ["Nb", 0.8236, 0.8093, 0.6304], ["O", 0.59, 0.8812, 0.8078], ["Ti", 0.8359, 0.9033, 0.7424], ["O", 0.4214, 0.7761, 0.924], ["O", 0.8244, 0.8386, 0.8929], ["Nb", 0.2195, 0.7159, 0.936], ["Nb", 0.6156, 0.8784, 0.846], ["Ti", 0.3807, 0.7075, 0.6422], ["O", 0.7416, 0.0332, 0.9182], ["O", 0.7751, 0.3649, 0.661], ["O", 0.1995, 0.863, 0.8602], ["O", 0.9783, 0.304, 0.649], ["O", 0.0254, 0.6033, 0.7509], ["Nb", 0.7087, 0.2119, 0.7081], ["O", 0.5128, 0.0611, 0.7875], ["O", 0.2439, 0.3306, 0.9141], ["O", 0.5375, 0.1185, 0.9093], ["O", 0.6131, 0.7091, 0.855], ["O", 0.6944, 0.7249, 0.6578], ["O", 0.5699, 0.6355, 0.9112], ["Ti", 0.4347, 0.6588, 0.7207], ["O", 0.588, 0.2952, 0.7073], ["O", 0.3416, 0.6756, 0.6049], ["O", 0.4938, 0.526, 0.7155], ["O", 0.1663, 0.3193, 0.6047], ["O", 0.663, 0.3746, 0.7767], ["O", 0.2669, 0.8828, 0.9131], ["O", 0.1691, 0.8525, 0.6034], ["O", 0.7344, 0.8581, 0.711], ["O", 0.2864, 0.2176, 0.7059], ["Nb", 0.6328, 0.312, 0.8895], ["O", 0.6394, 0.0984, 0.7383], ["O", 0.8766, 0.6498, 0.8646], ["Nb", 0.2103, 0.0722, 0.7326], ["O", 0.478, 0.48, 0.6049], ["O", 0.8614, 0.9947, 0.6517], ["O", 0.5257, 0.0221, 0.9655], ["O", 0.1022, 0.5453, 0.8627], ["O", 0.1581, 0.9095, 0.7653], ["O", 0.1817, 0.2088, 0.6497], ["Nb", 0.0084, 0.7347, 0.7739], ["O", 0.4914, 0.0075, 0.6047], ["O", 0.8432, 0.1758, 0.6052], ["Ti", 0.4697, 0.3651, 0.6968], ["O", 0.4669, 0.7563, 0.6887], ["O", 0.3213, 0.6538, 0.967], ["O", 0.697, 0.8275, 0.604], ["O", 0.4718, 0.3718, 0.6597], ["O", 0.315, 0.1711, 0.9639], ["O", 0.1956, 0.9219, 0.7093], ["O", 0.7896, 0.3255, 0.9193], ["O", 0.5717, 0.443, 0.8678], ["O", 0.486, 0.5203, 0.9657], ["Nb", 0.0128, 0.1672, 0.6332], ["O", 0.0159, 0.649, 0.9209], ["O", 0.1844, 0.8152, 0.9661], ["Ti", 0.5904, 0.9513, 0.7713], ["O", 0.4036, 0.1709, 0.8741], ["O", 0.3307, 0.5202, 0.6513], ["Nb", 0.0501, 0.6798, 0.8517], ["O", 0.9858, 0.2476, 0.887], ["Ti", 0.8792, 0.035, 0.8954], ["Nb", 0.4986, 0.2287, 0.7861], ["O", 0.8549, 0.7579, 0.7615], ["Nb", 0.158, 0.4102, 0.8873], ["Ti", 0.3985, 0.3177, 0.8537], ["O", 0.7236, 0.2938, 0.8622], ["O", 0.3347, 0.1615, 0.6044], ["Nb", 0.6807, 0.1414, 0.94], ["O", 0.4243, 0.2769, 0.8184], ["O", 0.0601, 0.6376, 0.6911], ["Nb", 0.3286, 0.9989, 0.6225], ["O", 0.9065, 0.3419, 0.7163], ["O", 0.2358, 0.5481, 0.7226], ["O", 0.9972, 0.5089, 0.9659], ["O", 0.9928, 0.002, 0.605], ["O", 0.0424, 0.068, 0.9137], ["O", 0.3565, 0.1919, 0.7579], ["O", 0.7955, 0.0136, 0.8576], ["Ti", 0.6651, 0.8881, 0.6748], ["O", 0.5561, 0.8638, 0.6433], ["O", 0.8361, 0.6753, 0.605], ["Ti", 0.0584, 0.5255, 0.7197], ["Ti", 0.7107, 0.6572, 0.8833], ["O", 0.479, 0.9109, 0.8656], ["Nb", 0.1672, 0.1855, 0.9432], ["Ti", 0.35, 0.3834, 0.6341], ["O", 0.2754, 0.3885, 0.8588], ["Ti", 0.3702, 0.9768, 0.8836], ["O", 0.488, 0.7867, 0.7509], ["O", 0.3094, 0.0263, 0.659], ["O", 0.986, 0.4992, 0.6059], ["O", 0.6824, 0.324, 0.6045], ["O", 0.6542, 0.8224, 0.9654], ["O", 0.8228, 0.6396, 0.9656], ["Nb", 0.8522, 0.5194, 0.9398], ["O", 0.9988, 0.8249, 0.655], ["O", 0.0252, 0.6909, 0.8114], ["O", 0.1785, 0.5384, 0.9165], ["O", 0.8251, 0.1695, 0.9668], ["Nb", 0.507, 0.681, 0.9426], ["O", 0.2556, 0.7791, 0.6487], ["O", 0.1549, 0.321, 0.9669], ["Nb", 0.8392, 0.3454, 0.6287], ["O", 0.0169, 0.0258, 0.9661], ["O", 0.7775, 0.9896, 0.7662], ["O", 0.7233, 0.5108, 0.9099]]}, "definitions": "The barrier for holes is the channel's valence edge less the insulator's, and that for electrons is the insulator's conduction edge less the channel's. By our own rule, the glass's valence edge passes over one filled level for every 20 anions, which in oxides usually puts it 0.2 to 0.7 eV under the highest, and with nitrogen can put it further. Its conduction edge passes over up to as many empty levels that are spread over fewer than ten atoms.", "run_times": ["r²SCAN and HSE06 on the channel's crystal (8 atoms): 8 s on 16 vCPUs (Intel Xeon).", "melt, quench and vibrations of the glass with PET-MAD, 6 runs (99 atoms): 2,162 to 2,311 s each on 4 vCPUs (AMD EPYC).", "r²SCAN relaxation of the glass in the DFT code, 6 runs (99 atoms): 244 to 879 s each on 16 vCPUs (Intel Xeon).", "levels of the glass in the DFT code, once with HSE06 and twice with dielectric-dependent PBE0, 6 runs (99 atoms): 373 to 665 s each on 16 vCPUs (Intel Xeon).", "melt and quench of the insulator on the channel with PET-MAD, 10 runs (279 atoms): 1,101 to 1,541 s each on 16 vCPUs (AMD EPYC).", "r²SCAN relaxation of the stack in the DFT code, 10 runs (375 atoms): 203 to 591 s each on 16 vCPUs (Intel Xeon)."]}